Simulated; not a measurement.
{"formula": "CsZnPuSe3", "space_group": "Cmcm", "property": "effective masses", "method": {"name": "r²SCAN+rVV10 without spin–orbit coupling or phonons, as the bare bands' conductivity masses, averaged over each edge's carriers at 300 K", "program": "The DFT code and BoltzTraP2 26.3.1", "known_error": "We have no test on magnets or on bands as narrow as its electrons', whose masses depend strongly on the functional, and whose real carriers often hop as small polarons."}, "notes": ["A carrier's mass is the harmonic mean over directions.", "The distance to the next band is the least at one k-point, among the states within 0.1 eV of the edge.", "A density-of-states mass is that of one band with both spins which would hold as many carriers.", "The moments are held in their order, which a real crystal may have lost at 300 K. Another order, even of nearly the same energy, can halve or double a heavy mass.", "Values are capped at 50 mₑ. A heavier mass is only rough, and the interpolation's noise can make it far too light.", "In reality an actinide's 5f bands are much changed by spin–orbit coupling and by correlation, which are left out, so the figures for any edge that is made of them are only a rough guide.", "Coordinates of k are in the reciprocal axes of the conventional cell.", "The remaining notes are on the crystal's structure and ground state.", "A partly filled 5f shell has several states in r²SCAN, and a calculation can end in one that is up to 0.1 eV per atom above the lowest, with another gap and another ranking of the magnetic orders.", "r²SCAN puts the filled 5f levels of plutonium too high and the empty ones too low, so the real gap may be much wider than r²SCAN's.", "r²SCAN+rVV10 can choose the wrong magnetic order, or give one to a crystal that really has none."], "caution": "Some of these results are doubtful; see the notes after them.", "structure": {"cell": {"a": 4.203, "b": 15.701, "c": 11.191}, "sites": [["Cs", "4c", 0, 0.2595, 0.25], ["Zn", "4c", 0, 0.541, 0.25], ["Pu", "4a", 0, 0, 0], ["Se", "4c", 0, 0.9461, 0.25], ["Se", "8f", 0, 0.3793, 0.5642]], "relaxed_in": "r²SCAN+rVV10", "starting_structure": "a calculated one from the Alexandria database"}, "values": {"electron_mass_mₑ": 4.3, "electron_masses_by_direction_mₑ": {"along c": 1.9, "along a": 5.6, "along b": "over 50"}, "electron_density_of_states_mass_mₑ": 4.4, "effective_density_of_conduction_states_at_300_K_per_cm3": 2.3e+20, "conduction_bottom_at": "zone-boundary point k = (0.5, 0.5, 0)", "distance_to_the_next_conduction_band_of_its_spin_eV": 0.06, "distance_to_the_conduction_bottom_of_the_other_spin_eV": 1.04, "hole_mass_mₑ": 1.1, "hole_masses_by_direction_mₑ": {"along c": 0.44, "along a": 2.6, "along b": "over 50"}, "hole_density_of_states_mass_mₑ": 1.5, "effective_density_of_valence_states_at_300_K_per_cm3": 4.6e+19, "valence_top_at": "Γ", "distance_to_the_next_valence_band_of_its_spin_eV": 0.1, "distance_to_the_valence_top_of_the_other_spin_eV": 1.29}, "ground_state": {"method": "r²SCAN+rVV10", "program": "dft", "energy_above_hull_meV_per_atom": 0, "magnetic_order": "ferromagnetic", "kind_of_order_is_decided_in_this_method": false}, "notes_on_the_results": {"notes": ["Electrons, whose edge lies at the zone-boundary point k = (0.5, 0.5, 0): 1.92 mₑ along c, 5.57 along a and 310 along b, with a harmonic mean of 4.27. Their density-of-states mass, that of one band with both spins which would hold as many carriers as all their valleys do, is 4.41 mₑ. At the edge's own wavevector, the next band of its spin lies 0.14 eV higher. Among the states within 0.1 eV of the edge, that vertical distance falls to about 0.06 eV. The other spin's edge lies about 1.04 eV higher.", "Holes, whose edge lies at Γ: 0.44 mₑ along c, 2.59 along a and 160 along b, with a harmonic mean of 1.12. Their density-of-states mass, that of one band with both spins which would hold as many carriers as all their valleys do, is 1.49 mₑ. At the edge's own wavevector, the next band of its spin lies 0.20 eV lower. Among the states within 0.1 eV of the edge, that vertical distance falls to about 0.10 eV. The other spin's edge lies about 1.29 eV lower.", "The gap of these bands, 0.57 eV, is well under HSE06's, 2.08, so their edges may be other states than the real ones, or have other shapes.", "The remaining notes are on the crystal's structure and ground state.", "The ground state's moments on plutonium are the spins alone, without the orbital moments that spin–orbit coupling brings. The real moments on plutonium, and their order, may be quite different, or they may vanish.", "The magnetic order is undecided, since the lowest states are too close to rank with confidence."]}, "run_times": {"this_property": ["r²SCAN+rVV10 single point with band energies, 7 runs (12 atoms, 160 k-points, spin-polarised): from 1.8 min (bands at 1 k-point) to 3.8 min (bands at 320 k-points) on 16 vCPUs (Intel Xeon), summing to 19 min.", "BoltzTraP2, band interpolation and Boltzmann transport (12 atoms, 11 bands, 701 irreducible k-points): 16 s on 4 vCPUs (AMD EPYC).", "Together these used 5.2 vCPU-hours."]}}